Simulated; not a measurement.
{"formula": "Be3N2", "space_group": "Ia-3", "property": "band gap", "method": {"name": "HSE06, without phonons or spin–orbit coupling, but for the values that name the coupling", "program": "dft"}, "values": {"band_gap_eV": 4.57, "gap_type": "direct", "valence_top_at": "Γ", "conduction_bottom_at": "Γ", "least_direct_gap_eV": 4.57, "band_gap_with_spin_orbit_eV": 4.56}, "measured": ["Measured on Be3N2 (Ia-3): band gap 3.8 eV (film, ellipsometry)."], "structure": {"cell": {"a": 8.114}, "sites": [["Be", "48e", 0.1043, 0.1361, 0.6302], ["N", "8a", 0, 0, 0], ["N", "24d", 0.271, 0, 0.25]], "relaxed_in": "r²SCAN", "starting_structure": "a measured one from the Crystallography Open Database"}, "ground_state": {"method": "r²SCAN", "program": "dft", "energy_above_hull_meV_per_atom": 0, "band_gap_eV": 3.99, "magnetic_order": "none"}, "notes_on_the_results": {"notes": ["The gap with spin–orbit coupling is HSE06's, less the 0.01 eV that the coupling takes from the gap in r²SCAN on this structure."], "on_the_method": {"known_error": "In our tests on crystals other than halides to which it gave 4 to 6 eV, HSE06 missed 14 measured band gaps by 0.4 eV on average, nearly always too narrow, and 28 edges of absorption by as much, either way."}}, "run_times": {"this_property": ["HSE06 single point with band energies (40 atoms, 3×3×3 k-mesh, bands at 1 k-point): 23 s on 16 vCPUs (AMD EPYC).", "r²SCAN+SOC single point with band energies (40 atoms, 32 k-points, with a search for the band edges over many further k-points): 10 s on 16 vCPUs (AMD EPYC).", "Together these used 8.8 vCPU-minutes.", "Of these, the runs added for a study of the band edges with spin–orbit coupling (methods run: r²SCAN+SOC) used 2.7 vCPU-minutes.", "A calculation may also rest on runs that weren't added for it."]}}